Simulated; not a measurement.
{"formula": "CuInZrTe2S", "space_group": "Cmcm", "property": "refractive index and optical absorption", "method": {"name": "r²SCAN with spin–orbit coupling, by independent particles, without excitons, local fields or phonons", "program": "dft"}, "notes": ["Optical spectrum by independent particles, in the DFT code with r²SCAN and spin–orbit coupling, on the structure that r²SCAN relaxed, without excitons, local fields or phonons. Each transition is smeared by 0.1 eV, which limits how well an onset is placed.", "The remaining notes are on the crystal's structure and ground state.", "r²SCAN puts Cu's and Ag's filled d levels too high, so such a compound's gap is typically 0.6 to 1.1 eV too narrow, and can close."], "caution": "Some of these results are doubtful; see the notes after them.", "structure": {"cell": {"a": 3.958, "b": 15.061, "c": 10.078}, "sites": [["Cu", "4c", 0, 0.4739, 0.25], ["In", "4c", 0, 0.7184, 0.25], ["Zr", "4a", 0, 0, 0], ["Te", "8f", 0, 0.3625, 0.054], ["S", "4c", 0, 0.0551, 0.25]], "relaxed_in": "r²SCAN", "starting_structure": "a calculated one from the Open Quantum Materials Database"}, "values": {"refractive_index_at_589_nm": null, "onset_of_direct_absorption_at_1_per_μm_eV": null}, "ground_state": {"method": "r²SCAN", "program": "dft", "energy_above_hull_meV_per_atom": 96, "magnetic_order": "none"}, "notes_on_the_results": {"notes": ["Since the spectrum couldn't be moved to HSE06's gap, none of the figures in these notes is given as a value.", "The coupling has inverted r²SCAN's bands, as their symmetry shows, so the gap has closed and opened again. A shift would move such a gap the wrong way. So the spectrum isn't moved to HSE06's gap. r²SCAN's least direct gap is 0.02 eV with the coupling and 0.07 without, and its band gap 0.02 and 0.07.", "Averaged over polarisations, absorption reaches 1 per μm (10⁴ cm⁻¹) at 0.18 eV, which is 0.16 eV above the band gap of 0.02 eV, and 10 per μm at 0.46 eV. At 589 nm (2.10 eV) it is 43 per μm.", "Some polarisation reaches 1 per μm at 0.13 eV, and at 0.31 eV all of them do, a spread of 0.18 eV. By axis, it is first reached at 0.13 eV along a, 0.25 eV along b and 0.31 eV along c.", "Up to 7 eV, the mean ε₂, smoothed by 0.1 eV, has peaks of 19 at 0.4 eV and 16 at 2.0 eV.", "With the ions held, the mean permittivity is 38.57 in the static limit, for a long-wave index of 6.21 and a birefringence of 2.966. At 589 nm the mean refractive index is 3.77 (3.58 along a, 3.72 along b and 4.00 along c), with a birefringence of 0.414. That photon's energy lies above the direct gap, so the index there is the real part of a complex one, and can change fast with the wavelength. The mean index doesn't rise from 656 nm to 486, where it is 4.13 and 3.61, so it has no Abbe number.", "Sunlight (AM1.5G) offers 69.0 mA/cm² above the band gap of 0.02 eV, of which a film 500 nm thick on a mirror, with no reflection at its front, absorbs 69.0. With only the radiative loss of a perfect absorber with that gap, the film's efficiency would be 0.1%.", "Without the coupling, by the same functional and shift, absorption would reach 1 per μm at 0.26 eV, which is 0.19 eV above its band gap of 0.07 eV; the spread between polarisations would be 0.15 eV; at 589 nm the absorption would be 44 per μm and the index 3.75; the film's efficiency would be 0.1%.", "With the coupling the unshifted direct gap is under 0.15 eV. In this sum one k-point at so narrow a gap stands for its whole cell of the mesh, or is missed, so the absorption near the edge and the permittivity can be out several times over."], "on_the_method": {"known_error": "Our tests don't cover a spectrum that fails its checks."}}, "run_times": {"this_property": ["r²SCAN single point (12 atoms, 48 k-points): 13 s on 4 vCPUs (AMD EPYC).", "r²SCAN single point (12 atoms, 320 k-points): 11 s on 16 vCPUs (AMD EPYC).", "HSE06 single point with band energies, 3 runs (12 atoms, 81 k-points): from 44 s (bands at 6 k-points) to 54 s (bands at 5 k-points) on 16 vCPUs (AMD EPYC), summing to 2.4 min.", "HSE06 single point (12 atoms, 81 k-points): 34 s on 16 vCPUs (AMD EPYC).", "r²SCAN+SOC single point with band energies (12 atoms, 120 k-points, with a search for the band edges over many further k-points): 23 s on 16 vCPUs (AMD EPYC).", "r²SCAN+SOC ground state and band symmetries (12 atoms, 256 k-points): 2.6 min on 16 vCPUs (AMD EPYC).", "r²SCAN+SOC single point with independent-particle optics (12 atoms, 81 k-points, 2,187-point k-mesh for the optics, 294 bands): 10 min on 16 vCPUs (AMD EPYC).", "r²SCAN single point with independent-particle optics (12 atoms, 81 k-points, 2,187-point k-mesh for the optics, 147 bands): 66 s on 16 vCPUs (AMD EPYC).", "r²SCAN single point with independent-particle optics (12 atoms, 270 k-points, 147 bands, k·p interpolation between the k-points): 2.5 min on 4 vCPUs (AMD EPYC).", "Together these used 4.9 vCPU-hours."]}}